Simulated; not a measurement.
{"formula": "SmCrTeO6", "space_group": "P-31c", "property": "refractive index and optical absorption", "method": {"name": "r²SCAN+U by independent particles, moved to HSE06's gap, without excitons, local fields, phonons or spin–orbit coupling", "program": "our DFT code", "known_error": "We have no test on magnets or with 4f electrons held in the core, and in our tests on 54 other crystals with direct gaps over 1.2 eV, it missed the refractive index measured below the gap by 3% on average."}, "notes": ["In a magnet one shift for all transitions is crude, and those within an ion's own shell, which colour many such crystals, are missing. If p, d or f levels of Te form a band edge, spin–orbit coupling mixes them, which can brighten a weak or forbidden transition, though not one that parity forbids, and can shrink the spread between polarisations. The 4f electrons of Sm are held in the core, so every transition from or to them is missing, and the real crystal can absorb light below these onsets.", "The onsets share the error of HSE06's gap. In our tests on 44 magnetic insulators of 3d metals, HSE06 missed the measured gap, mostly an edge of absorption, by 0.7 eV on average, and was usually too wide.", "The remaining notes are on the crystal's structure and ground state.", "Sm is calculated as trivalent, with its 4f electrons held in the core, so their moment and levels are left out. Its PAW file is pslibrary's, regenerated with an added f projector that was set by agreement with VASP.", "Sm's empty 4f level may really lie below the conduction band, and narrow the gap.", "In our tests on oxides, the gap in r²SCAN with a U missed measured ones by 0.5 eV on average, and was about as often too wide as too narrow.", "The ground state's values with spin–orbit coupling are our DFT code's without it, plus the changes that VASP finds in r²SCAN+U, since our DFT code can't add it with our PAW files that hold 4f electrons in the core.", "r²SCAN+U can choose the wrong magnetic order, or give one to a crystal that really has none."], "caution": "Some of these results are doubtful; see the notes after them.", "values": {"refractive_index_at_long_wavelengths": 1.93, "electronic_permittivity": 3.74, "refractive_index_at_589_nm": 1.97, "refractive_index_at_589_nm_by_polarisation": {"across c": 1.99, "along c": 1.92}, "birefringence_at_long_wavelengths": 0.07, "birefringence_at_589_nm": 0.078, "abbe_number": 40, "onset_of_direct_absorption_at_1_per_μm_eV": 4.76, "onset_above_band_gap_eV": 0.29, "onset_of_direct_absorption_at_10_per_μm_eV": 6.24, "direct_absorption_at_589_nm_per_μm": 0, "efficiency_of_an_ideal_solar_cell_0.5_μm_thick_by_direct_absorption_percent": 0.0}, "structure": {"cell": {"a": 5.144, "c": 10.007}, "sites": [["Sm", "2b", 0, 0, 0], ["Cr", "2c", "1/3", "2/3", 0.25], ["Te", "2d", "2/3", "1/3", 0.25], ["O", "12i", 0.009, 0.3702, 0.6427]], "relaxed_in": "r²SCAN+U (U = 1 eV on Cr)", "starting_structure": "a calculated one from the Materials Project"}, "ground_state": {"method": "r²SCAN+U", "program": "our DFT code", "energy_above_hull_meV_per_atom": 0, "magnetic_order_without_4f_moments": "antiferromagnetic"}, "notes_on_the_results": {"notes": ["Every transition is moved up by 1.30 eV, which makes the least direct gap 4.63 eV, as in HSE06. The band gap in HSE06 is 4.48 eV, and without phonons nothing is absorbed between the two.", "The transition across r²SCAN+U's least direct gap is weak: its Kane energy 2|p|²/m is 0.01 eV, as a mean over polarisations (0.02 across c and 0.00 along c). That is summed over the 2 transitions within about 0.03 eV of the lowest. The first transition at that point whose mean Kane energy is 1 eV or more lies 1.44 eV higher.", "Some polarisation reaches 1 per μm at 4.71 eV, and at 4.95 eV all of them do, a spread of 0.24 eV. By axis, it is first reached at 4.74 eV across c and 4.95 eV along c.", "Up to 12 eV, the mean ε₂, smoothed, has peaks of 0.69 at 5.1 eV, 4.7 at 8.4 eV and 5.8 at 10.9 eV.", "The mean indices, the absorption, its onsets and the efficiency are from n and k averaged over the three principal polarisations, whose permittivities are the eigenvalues of the complex tensor. The electronic permittivity is the mean of those eigenvalues in the static limit, and so needn't be the mean index squared.", "The order of its spins splits polarisations that the given structure makes alike, so the spread of the onsets is unsure, and the birefringence may owe something to that order."]}, "run_times": {"this_property": ["Our DFT code, HSE06 single point with band energies (36 atoms, 18 k-points, bands at 7 k-points, spin-polarised): 15 min on 16 vCPUs (AMD EPYC).", "Our DFT code, r²SCAN+U single point with independent-particle optics, 2 runs (36 atoms, 128 k-points, spin-polarised): 70 s (1 k-point for the optics, 95 empty bands) and 91 min (142 empty bands) on 16 vCPUs (AMD EPYC).", "Together these used 29 vCPU-hours."]}}